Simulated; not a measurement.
{"formula": "Ta5MnRu6", "space_group": "Immm", "property": "relaxed structure and formation energy", "method": {"name": "r²SCAN", "program": "dft", "known_error": "On magnetic metals in our tests, it missed measured formation enthalpies by 0.08 eV per atom and volumes by 2% on average. Its competing phases and elements may have used any of our builds. Put on one zero, their energies agreed within 0.13 meV per atom in nine of ten, but about one magnetic run in fifty ended in another state."}, "notes": ["A learned potential took the relaxation's first steps, and DFT finished it. No distortion of lower symmetry was looked for, except any that an order of spins or orbitals brings, so the crystal may be unstable against one.", "The values with spin–orbit coupling rest on a further run, with no atom moved and the spins started along c. All the others leave it out.", "The hull is built from a list of measured and predicted phases of these elements, in the same method. Most of those were relaxed by a learned potential and then loosely by DFT, which in a few left the potential's cell as it was.", "In our tests the cohesive energies of 22 transition metals missed by 0.4 eV per atom on average, and a compound carries its elements' errors in proportion.", "The states at the Fermi level are averaged over about 0.1 eV.", "A label such as Ta1 counts that element's sites, in the structure's order.", "The formation energy is relative to bcc Ta, antiferromagnetic δ-Mn (lower in r²SCAN than its usual form) and hcp Ru.", "Our list of phases has no other structure of this formula, so none was compared.", "r²SCAN can give a metal moments that are too large, or that the real one lacks, and can choose the wrong order."], "structure": {"cell": {"a": 4.448, "b": 6.255, "c": 13.325}, "sites": [["Ta", "2a", 0, 0, 0], ["Ta", "4i", 0, 0, 0.337], ["Ta", "4j", 0.5, 0, 0.1652], ["Mn", "2d", 0.5, 0, 0.5], ["Ru", "4h", 0, 0.2514, 0.5], ["Ru", "8l", 0, 0.2492, 0.1686]], "relaxed_in": "r²SCAN", "before_relaxation": {"source": "a calculated one from the Alexandria database", "space_group": "Immm", "cell": {"a": 4.397, "b": 6.499, "c": 13.196}, "sites": [["Ta", "2a", 0, 0, 0], ["Ta", "4i", 0, 0, 0.3382], ["Ta", "4j", 0.5, 0, 0.1641], ["Mn", "2d", 0.5, 0, 0.5], ["Ru", "4h", 0, 0.2486, 0.5], ["Ru", "8l", 0, 0.2506, 0.1688]]}}, "values": {"formation_energy_eV_per_atom": -0.408, "energy_above_hull_meV_per_atom": 20, "cohesive_energy_eV_per_atom": 7.14, "band_gap_eV": 0.0, "states_at_fermi_level_per_eV_per_atom": 0.73, "unenhanced_sommerfeld_coefficient_mJ_per_K2_per_mol_of_atoms": 1.72, "density_g_per_cm3": 14.03, "volume_Å3_per_atom": 15.45, "magnetic_order": "ferromagnetic", "kind_of_order_is_decided_in_this_method": true, "net_moment_μB_per_formula_unit": 5.9, "formation_energy_with_spin_orbit_eV_per_atom": -0.418, "band_gap_with_spin_orbit_eV": 0.0, "states_at_fermi_level_with_spin_orbit_per_eV_per_atom": 0.71, "dimensions_of_bonding": 3, "is_polar": false, "nearest_neighbours_Å": {"Ta–Ru": 2.68, "Mn–Ru": 2.72}, "neighbours": {"Ta1": "8 Ru (4 at 2.71 and 4 at 2.73 Å), 2 Mn at 3.13 Å and 4 Ta at 3.13 Å", "Ta2": "8 Ru (2 at 2.68, 4 at 2.72 and 2 at 2.73 Å), 2 Mn at 3.11 Å and 4 Ta (2 at 3.13 and 2 at 3.19 Å)", "Ta3": "8 Ru (2 at 2.70, 2 at 2.71 and 4 at 2.72 Å) and 6 Ta (4 at 3.13 and 2 at 3.19 Å)", "Mn": "8 Ru (4 at 2.72 and 4 at 2.74 Å) and 6 Ta (4 at 3.11 and 2 at 3.13 Å)", "Ru1": "6 Ta (2 at 2.68, 2 at 2.70 and 2 at 2.71 Å), 2 Mn at 2.72 Å and 6 Ru (1 at 3.11, 1 at 3.15 and 4 at 3.16 Å)", "Ru2": "7 Ta (1 at 2.71, 4 at 2.72 and 2 at 2.73 Å), 1 Mn at 2.74 Å and 6 Ru at 3.11 to 3.16 Å"}, "lowest_mixture_of_other_formulas": [{"formula": "TaRu", "space_group": "P2/m", "share_of_atoms": 0.5, "formation_energy_eV_per_atom": -0.429, "structure_is_from": "our own calculations"}, {"formula": "Ta2MnRu3", "space_group": "P4/mmm", "share_of_atoms": 0.5, "formation_energy_eV_per_atom": -0.429, "structure_is_from": "Alexandria"}], "energy_above_that_mixture_meV_per_atom": 20}, "notes_on_the_results": {"notes": ["The relaxed crystal is itself among the listed phases, one from Alexandria."]}, "run_times": {"relaxation_and_ground_state": ["The learned potential PET-OMat, first guess at the structure, which DFT may not use (12 atoms): 8 s on 4 vCPUs (Intel Xeon).", "r²SCAN single point, 14 runs (spin-polarised): from 13 s (12 atoms, 243 k-points, light settings) to 7.6 min (48 atoms, 80 k-points, light settings) on 4 vCPUs, summing to 24 min.", "r²SCAN single point (48 atoms, 120 k-points, spin-polarised): 2.5 min on 16 vCPUs (AMD EPYC).", "r²SCAN relaxation (12 atoms, 192 k-points, spin-polarised, 5 steps): 4 s on one H100 GPU.", "r²SCAN relaxation (24 atoms, 96 k-points, spin-polarised, 5 steps): 65 s on 4 vCPUs (Intel Xeon 6975P-C).", "r²SCAN relaxation (48 atoms, 48 k-points, spin-polarised, 6 steps): 2.0 min on 16 vCPUs (Intel Xeon Platinum 8488C).", "r²SCAN single point (12 atoms, 243 k-points, spin-polarised, light settings): 1.8 min on 4 vCPUs (Intel Xeon Platinum 8488C).", "r²SCAN single point with band energies (12 atoms, 480 k-points, bands at 220 k-points, spin-polarised): 70 s on 4 vCPUs (AMD EPYC 9R45).", "r²SCAN single point with density of states (12 atoms, 135 k-points, 1,080-point k-mesh for the density of states, spin-polarised): 53 s on 4 vCPUs (Intel Xeon 6975P-C).", "r²SCAN+SOC single point with density of states (12 atoms, 135 k-points, 1,080-point k-mesh for the density of states): 2.3 min on 16 vCPUs (AMD EPYC).", "Together these used 3.8 vCPU-hours and 4 s of an H100."]}}